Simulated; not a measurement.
{"formula": "CaSi2O5", "space_group": "C2/c", "property": "relaxed structure and ground state", "method": {"name": "PBE", "program": "dft", "in_general": "The crystal is relaxed with density functional theory in a plane-wave PAW code, using PBE, a GGA functional, with spin. DFT starts from a learned potential's guess (PET-MAD or PET-OMat) where that lies near the starting structure, and from the starting structure too where the guess goes far. A few collinear magnetic orders are tried wherever a moment survives, and the relaxation keeps the starting symmetry unless such an order lowers it. All this is at 0 K, for perfectly ordered crystals, without zero-point energy, spin–orbit coupling, a Hubbard U or long-range dispersion forces."}, "structure": {"cell": {"a": 6.441, "b": 8.465, "c": 6.637, "beta": 113.65}, "sites": [["Ca", "4e", 0, 0.3279, 0.25], ["Si", "4a", 0, 0, 0], ["Si", "4e", 0, 0.6854, 0.25], ["O", "4e", 0, 0.0596, 0.25], ["O", "8f", 0.0948, 0.201, 0.6031], ["O", "8f", 0.1976, 0.4345, 0.911]], "relaxed_in": "PBE", "starting_structure": "a guess that was made from an entry of the Crystallography Open Database, and that a learned potential may have relaxed", "before_relaxation": {"space_group": "C2/c", "cell": {"a": 6.407, "b": 8.484, "c": 6.623, "beta": 113.15}, "sites": [["Ca", "4e", 0, 0.3291, 0.25], ["Si", "4a", 0, 0, 0], ["Si", "4e", 0, 0.686, 0.25], ["O", "4e", 0, 0.0596, 0.25], ["O", "8f", 0.0958, 0.2003, 0.6029], ["O", "8f", 0.1967, 0.4331, 0.9132]]}}, "values": {"volume_Å3_per_atom": 10.36, "density_g_per_cm3": 3.53, "formation_energy_eV_per_atom": -2.834, "band_gap_eV": 4.79, "least_direct_gap_eV": 4.99, "magnetic_order": "none"}, "notes_on_the_results": {"notes": ["Relaxed CaSi₂O₅: space group C2/c, 16 atoms in the primitive cell, 10.36 Å³ per atom, 3.53 g/cm³", "Neighbours: Ca has 9 O (7 at 2.27 to 2.42 and 2 at 3.13 Å) and 1 Si at 3.03 Å [2 more O at 3.40 Å]. Si1 has 6 O (2 at 1.73, 2 at 1.84 and 2 at 1.88 Å) [SiO₆ octahedron]. Si2 has 4 O (2 at 1.64 and 2 at 1.65 Å) [SiO₄ tetrahedron, angles 104 to 112°]. O1 has 2 Si at 1.73 Å (146° apart) and 1 Ca at 2.27 Å. O2 has 2 Si at 1.65 and 1.84 Å (128° apart) and 2 Ca at 2.40 and 2.42 Å. O3 has 2 Si at 1.64 and 1.88 Å (145° apart) and 2 Ca at 2.39 and 3.13 Å. The shortest Si–Si distance is 3.14 Å and Ca–Ca 3.81 Å.", "Formation energy: −2.834 eV per atom, from fcc Ca (space group Fm-3m), Si (space group Fd-3m) and O₂ molecules.", "Magnetism: no moments survive from a start with parallel spins.", "Band gap (PBE): 4.79 eV, indirect, from a point near k = (0.44, 0, −0.19) to Γ. The least direct gap is 4.99 eV, at Γ. Here k is in the reciprocal axes of the conventional cell."]}, "run_times": {"this_calculation": ["The learned potential PET-MAD, first guess at the structure, which DFT may not use (16 atoms): 13 s on 4 vCPUs (AMD EPYC).", "PBE single point, 2 runs (16 atoms): 15 s (63 k-points, spin-polarised) and 17 s (294 k-points) on 4 vCPUs (AMD EPYC).", "PBE relaxation (16 atoms, 63 k-points, 7 steps): 14 s on 4 vCPUs (AMD EPYC).", "PBE single point with band energies, 3 runs (16 atoms, 63 k-points): from 9 s (bands at 27 k-points) to 18 s (bands at 115 k-points) on 4 vCPUs (AMD EPYC), summing to 40 s.", "Together these used 6.6 vCPU-minutes."]}}